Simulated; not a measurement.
{"formula": "KAgInF6", "space_group": "C2", "property": "magnetic ground state among collinear orders", "method": {"name": "r²SCAN", "program": "dft", "known_error": "On insulators without a U in our tests, it told rightly whether a magnet has a net moment or is an antiferromagnet in 124 of 135, missed measured ordered moments by 0.4 μB on average, and gave an order to 9 of 22 that really have none. Its competing phases and elements may have used any of our builds. Put on one zero, their energies agreed within 0.13 meV per atom in nine of ten, but about one magnetic run in fifty ended in another state."}, "notes": ["The moments are spins alone, and a site's is that within a sphere whose radius is about 0.4 of its atom's shortest bond.", "A label such as F1 counts that element's sites, in the structure's order."], "caution": "Some of these results are doubtful; see the notes after them.", "structure": {"cell": {"a": 5.968, "b": 9.702, "c": 5.511, "beta": 92.08}, "sites": [["K", "2a", 0, 0, 0], ["Ag", "2b", 0, 0.6733, 0.5], ["In", "2b", 0, 0.3339, 0.5], ["F", "4c", 0.1353, 0.5033, 0.6985], ["F", "4c", 0.1549, 0.1986, 0.7322], ["F", "4c", 0.1949, 0.8268, 0.6867]], "relaxed_in": "r²SCAN", "starting_structure": "a calculated one from the Alexandria database"}, "values": {"magnetic_order": "ferromagnetic", "kind_of_order_is_decided_in_this_method": false, "net_moment_μB_per_formula_unit": 1.0, "magnetisation_T": 0.073, "site_moments_μB": {"Ag": 0.59, "F1": 0.1, "F3": 0.09}, "list_of_orders": [{"order": "spins opposed in all of the Ag–Ag pairs at 5.51 Å and none at 5.70 Å", "energy_meV_per_magnetic_atom": 0.0}, {"order": "parallel spins", "energy_meV_per_magnetic_atom": 0}, {"order": "spins opposed in none of the Ag–Ag pairs at 5.51 Å and half at 5.70 Å", "energy_meV_per_magnetic_atom": 0.2}, {"order": "spins opposed in all of the Ag–Ag pairs at 5.51 Å and half at 5.70 Å", "energy_meV_per_magnetic_atom": 0.2}]}, "ground_state": {"method": "r²SCAN", "program": "dft", "energy_above_hull_meV_per_atom": 52}, "notes_on_the_results": {"notes": ["By their coarse meshes of k-points, the list's energies can be several meV off.", "The lowest orders that were compared lie within 1 meV per magnetic atom of each other, so in this method the crystal would order only below about 10 K, if at all, unless other pairs of spins couple more strongly.", "The magnetic order is undecided, since the lowest states are too close to rank with confidence. One of them has opposed spins and no net moment, and the values are for another.", "This is the lowest state found from seven collinear starts. The list's distances and energies, per Ag, are from rougher runs with fewer k-points, on the structure relaxed from parallel spins. With the full k-points, and relaxed only where that promised a gain, the best other state lies within 0.1 meV per Ag of it. In the rougher runs, an opposed order at +0.2 meV per Ag has a gap in r²SCAN that is 0.10 eV wider than parallel spins'. The list leaves out further states, from +0.2 up.", "Without a U, the gap in r²SCAN of a compound with moments on an open d shell can be several times too narrow."]}}